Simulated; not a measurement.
{"formula": "SrCaAuSi3", "space_group": "Fmmm", "property": "relaxed structure and formation energy", "method": {"name": "r²SCAN", "program": "our DFT code", "known_error": "On alloys and other crystals with few anions or none in our tests, it missed measured formation enthalpies by 0.05 eV per atom and volumes by 1.5% on average. Its competing phases and elements may have used any of our builds. Put on one zero, their energies agreed within 0.13 meV per atom in nine of ten, but about one magnetic run in fifty ended in another state."}, "notes": ["A learned potential took the relaxation's first steps, and DFT finished it. No distortion of lower symmetry was looked for, except any that an order of spins or orbitals brings, so the crystal may be unstable against one.", "The values with spin–orbit coupling rest on a further run, with no atom moved. All the others leave it out. In our tests on six compounds, our DFT code and VASP differed by 0.01 eV per atom on average in the coupling's effect on the formation energy.", "The hull is built from a list of measured and predicted phases of these elements, in the same method. Most of those were relaxed by a learned potential and then loosely by DFT, which in a few left the potential's cell as it was.", "In our tests the cohesive energies of 22 transition metals missed by 0.4 eV per atom on average, and a compound carries its elements' errors in proportion.", "The states at the Fermi level are averaged over about 0.1 eV.", "A label such as Si1 counts that element's sites, in the structure's order.", "The formation energy is relative to fcc Sr (ferromagnetic in r²SCAN, unlike the real metal; the moments lower that metal by about 8 meV per Sr atom), fcc Ca, fcc Au and diamond Si.", "Our list of phases has no other structure of this formula, so none was compared."], "values": {"formation_energy_eV_per_atom": -0.679, "energy_above_hull_meV_per_atom": 11, "cohesive_energy_eV_per_atom": 4.23, "band_gap_eV": 0.0, "states_at_fermi_level_per_eV_per_atom": 0.12, "unenhanced_sommerfeld_coefficient_mJ_per_K2_per_mol_of_atoms": 0.29, "density_g_per_cm3": 5.04, "volume_Å3_per_atom": 22.45, "magnetic_order": "none", "formation_energy_with_spin_orbit_eV_per_atom": -0.692, "band_gap_with_spin_orbit_eV": 0.0, "states_at_fermi_level_with_spin_orbit_per_eV_per_atom": 0.13, "dimensions_of_bonding": 3, "is_polar": false, "nearest_neighbours_Å": {"Si–Si": 2.32, "Au–Si": 2.43, "Ca–Si": 3.23, "Sr–Au": 3.3}, "neighbours": {"Sr": "4 Au at 3.30 Å and 8 Si (4 at 3.31 and 4 at 3.32 Å)", "Ca": "10 Si (2 at 3.23, 4 at 3.24 and 4 at 3.32 Å) and 2 Au at 3.28 Å", "Au": "3 Si (2 at 2.43 and 1 at 2.49 Å), 2 Ca at 3.28 Å and 4 Sr at 3.30 Å", "Si1": "2 Si at 2.35 Å, 1 Au at 2.49 Å, 2 Ca at 3.23 Å and 4 Sr at 3.31 Å", "Si2": "2 Si at 2.32 and 2.35 Å, 1 Au at 2.43 Å, 4 Ca (2 at 3.24 and 2 at 3.32 Å) and 2 Sr at 3.32 Å"}, "lowest_mixture_of_other_formulas": [{"formula": "Ca2AuSi3", "space_group": "Fmmm", "share_of_atoms": 0.5, "formation_energy_eV_per_atom": -0.688, "structure_is_by_analogy": true}, {"formula": "Sr2AuSi3", "space_group": "Fmmm", "share_of_atoms": 0.5, "formation_energy_eV_per_atom": -0.692, "structure_is_from": "OQMD"}], "energy_above_that_mixture_meV_per_atom": 11}, "structure": {"cell": {"a": 8.299, "b": 9.032, "c": 14.375}, "sites": [["Sr", "8f", 0.25, 0.25, 0.25], ["Ca", "8h", 0, 0.2475, 0], ["Au", "8i", 0, 0, 0.3357], ["Si", "8i", 0, 0, 0.1626], ["Si", "16n", 0.2455, 0, 0.0806]], "relaxed_in": "r²SCAN", "before_relaxation": {"source": "a calculated one from the Open Quantum Materials Database", "space_group": "Fmmm", "cell": {"a": 8.354, "b": 9.007, "c": 14.457}, "sites": [["Sr", "8f", 0.25, 0.25, 0.25], ["Ca", "8h", 0, 0.2474, 0], ["Au", "8i", 0, 0, 0.3354], ["Si", "8i", 0, 0, 0.1617], ["Si", "16n", 0.2451, 0, 0.0804]]}}, "notes_on_the_results": {"notes": ["No moments survive from a start with parallel spins.", "Its electrons could fill whole bands, but these overlap the next by at least 1.13 eV."]}, "run_times": {"relaxation_and_ground_state": ["The learned potential PET-MAD, first guess at the structure, which DFT may not use (12 atoms): 10 s on 4 vCPUs (AMD EPYC).", "Our DFT code, r²SCAN single point, 3 runs (12 atoms): from 12 s (32 k-points, spin-polarised) to 22 s (147 k-points, spin-polarised, light settings) on 4 vCPUs (AMD EPYC), summing to 46 s.", "Our DFT code, r²SCAN single point (12 atoms, 360 k-points): 11 s on 16 vCPUs (AMD EPYC).", "Our DFT code, r²SCAN relaxation (12 atoms, 147 k-points, 6 steps): 9 s on 16 vCPUs (AMD EPYC).", "Our DFT code, r²SCAN single point with band energies (12 atoms, 189 k-points, bands at 160 k-points): 16 s on 16 vCPUs (AMD EPYC).", "Our DFT code, r²SCAN single point with density of states (12 atoms, 75 k-points, 600-point k-mesh for the density of states): 14 s on 16 vCPUs (AMD EPYC).", "Our DFT code, r²SCAN+SOC single point with density of states (12 atoms, 75 k-points, 600-point k-mesh for the density of states): 32 s on 16 vCPUs (AMD EPYC).", "Together these used 26 vCPU-minutes."]}}